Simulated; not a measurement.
{"formula": "CuCoAlO4", "space_group": "P4_122", "property": "relaxed structure and formation energy", "method": {"name": "r²SCAN+U (U = 3 eV on Cu and 2.3 eV on Co)", "program": "dft", "known_error": "On oxides, oxysalts and halides of mono- and divalent Cu in our tests, each left out of the fit of its elements' energies, it missed measured formation enthalpies by 0.02 eV per atom on average. Its competing phases and elements may have used one too. Put on one zero, their energies agreed within 0.13 meV per atom in nine of ten, but about one magnetic run in fifty ended in another state."}, "notes": ["A learned potential took the relaxation's first steps, and DFT finished it. No distortion of lower symmetry was looked for, except any that an order of spins or orbitals brings, so the crystal may be unstable against one.", "The hull is built from a list of measured and predicted phases of these elements, in the same method. Most of those were relaxed by a learned potential and then loosely by DFT, which in a few left the potential's cell as it was.", "The energies of the metals with a U, and of O₂, F₂ and Cl₂, each have a shift that is fitted to measured formation enthalpies.", "A label such as O1 counts that element's sites, in the structure's order.", "The formation energy is relative to Cu's fitted energy, Co's fitted energy, fcc Al and O₂'s fitted energy.", "Our list of phases has no other structure of this formula, so none was compared.", "Its gap is called direct or indirect in the zone of the magnetic cell, which is twice as large as the crystal's primitive cell and folds its bands.", "In our tests on ten oxides and oxychlorides of divalent Cu, the gap in r²SCAN with a U missed measured ones by 0.4 eV on average, and was from 1.0 too narrow to 0.4 too wide.", "r²SCAN+U can choose the wrong magnetic order, or give one to a crystal that really has none.", "Where Cu is beyond divalent, the gap and the moments can be false: r²SCAN with a U gave both to LaCuO₃, whose films are paramagnetic metals (Wang et al., arXiv:2504.07369, 2025)."], "caution": "Some of these results are doubtful; see the notes after them.", "structure": {"cell": {"a": 5.794, "c": 8.164}, "sites": [["Cu", "4a", 0, 0.2548, 0], ["Co", "4c", 0.2485, 0.2485, 0.375], ["Al", "4b", 0.5, 0.2546, 0], ["O", "8d", 0.0303, 0.2607, 0.7568], ["O", "8d", 0.261, 0.4802, 0.983]], "relaxed_in": "r²SCAN+U (U = 3 eV on Cu and 2.3 eV on Co)", "before_relaxation": {"source": "a calculated one from the Open Quantum Materials Database", "space_group": "P4_122", "cell": {"a": 5.806, "c": 8.128}, "sites": [["Cu", "4a", 0, 0.2526, 0], ["Co", "4c", 0.2498, 0.2498, 0.375], ["Al", "4b", 0.5, 0.254, 0], ["O", "8d", 0.0293, 0.2624, 0.7545], ["O", "8d", 0.262, 0.482, 0.984]]}}, "values": {"formation_energy_eV_per_atom": -1.83, "energy_above_hull_meV_per_atom": 52, "band_gap_eV": 0.79, "gap_is_direct": false, "least_direct_gap_eV": 0.8, "density_g_per_cm3": 5.17, "volume_Å3_per_atom": 9.79, "magnetic_order": "antiferromagnetic", "kind_of_order_is_decided_in_this_method": false, "net_moment_μB_per_formula_unit": 0.0, "dimensions_of_bonding": 3, "is_polar": false, "nearest_neighbours_Å": {"Al–O": 1.9, "Co–O": 1.94, "Cu–O": 1.99}, "neighbours": {"Cu": "6 O (4 at 1.99 and 2 at 2.00 Å) [CuO₆ octahedron, angles 81 to 99°]", "Co": "4 O (2 at 1.94 and 2 at 1.95 Å) [CoO₄ tetrahedron]", "Al": "6 O (2 at 1.90 and 4 at 1.91 Å) [AlO₆ octahedron, angles 83 to 96°]", "O1": "1 Al at 1.90 Å, 1 Co at 1.94 Å and 2 Cu at 1.99 Å", "O2": "2 Al at 1.91 Å, 1 Co at 1.95 Å and 1 Cu at 2.00 Å"}, "shortest_distances_of_other_pairs_Å": {"Al–Al": 2.87, "Cu–Al": 2.89, "Cu–Cu": 2.92, "Cu–Co": 3.38, "Co–Al": 3.38, "Co–Co": 3.53}, "lowest_mixture_of_other_formulas": [{"formula": "Al2O3", "space_group": "R-3c", "share_of_atoms": 0.357, "formation_energy_eV_per_atom": -3.397, "structure_is_from": "the Materials Project"}, {"formula": "Co3O4", "space_group": "Fd-3m", "share_of_atoms": 0.333, "formation_energy_eV_per_atom": -1.309, "structure_is_from": "the Materials Project"}, {"formula": "CuO", "space_group": "C2/c", "share_of_atoms": 0.286, "formation_energy_eV_per_atom": -0.813, "structure_is_from": "the Materials Project"}, {"formula": "O2", "share_of_atoms": 0.024}], "energy_above_that_mixture_meV_per_atom": 52}, "notes_on_the_results": {"notes": ["Through its 6 O, Cu shares edges with 2 Cu and 4 Al, and corners with 6 Co. Through its 4 O, Co shares corners with 6 Cu and 6 Al. Through its 6 O, Al shares edges with 4 Cu and 2 Al, and corners with 6 Co.", "The magnetic order is undecided, since the lowest states are too close to rank with confidence.", "The gap depends on the order: in r²SCAN+U and on the same k-points, another state, with a net moment of 1.0 μB per formula unit, has a gap that is 0.22 eV narrower.", "Occupations of the d shells' natural orbitals, out of 1 for each spin, with U = 2.3 eV on Co and 3 eV on Cu: Cu, majority 1.00 × 3, 0.99 × 2 and minority 1.00 × 3, 0.58, 0.55; Co, majority 1.00, 0.99 × 2, 0.98, 0.97 and minority 1.00, 0.98, 0.11 × 2, 0.10.", "The electrons with a U may settle in several states, and this is the lowest that a search found in this cell."]}, "run_times": {"relaxation_and_ground_state": ["The learned potential PET-OMat, first guess at the structure, which DFT may not use (28 atoms): 11 s on 4 vCPUs (AMD EPYC).", "r²SCAN+U single point, 6 runs (28 atoms): from 23 s (64 k-points, light settings) to 42 s (64 k-points, spin-polarised, light settings) on 4 vCPUs (AMD EPYC), summing to 3.6 min.", "r²SCAN+U single point, 36 runs (spin-polarised): from 15 s (28 atoms, 64 k-points, light settings) to 96 s (56 atoms, 96 k-points) on 16 vCPUs (AMD EPYC), summing to 20 min.", "r²SCAN+U search for the lowest filling of the orbitals, 2 runs (spin-polarised, light settings): 48 s (56 atoms, 4 k-points) and 1.9 min (28 atoms, 8 k-points) on 4 vCPUs (AMD EPYC).", "r²SCAN+U relaxation, 3 runs (spin-polarised, 5 steps): from 37 s (28 atoms, 64 k-points) to 88 s (56 atoms, 36 k-points) on 16 vCPUs (AMD EPYC), summing to 2.8 min.", "r²SCAN+U single point with band energies, 3 runs (56 atoms, 96 k-points, spin-polarised): from 2.5 min (bands at 7 k-points) to 3.7 min (bands at 78 k-points) on 16 vCPUs (AMD EPYC), summing to 9.2 min.", "Together these used 9.0 vCPU-hours."]}}